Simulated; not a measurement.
{"material": "amorphous Ga₀.₈Si₀.₂O₁.₁₆N₀.₂₉ on GaAs", "family": "amorphous insulators on silicon, germanium and other cubic channels", "design": {"channel": "GaAs", "host": "Ga", "guest": "Si", "share": 0.2, "nitrogen": 0.2}, "what": "one periodic stack of amorphous Ga₀.₈Si₀.₂O₁.₁₆N₀.₂₉ and GaAs(001), with two interfaces", "formula": "Ga100As40N22O83Si13", "method": "A stack is periodic, with two abrupt interfaces on GaAs(001), and has no native oxide, interlayer, hydrogen or fixed charge. Both of the channel's faces end in Ga. The insulator has just enough extra anions to take the electrons of the faces' cut bonds. The insulator was melted and quenched between the faces by the learned potential PET-MAD, with every mass set to 25 u, under restraints that keep the channel whole, its back bonds free of anions, the anions apart and the film unpolarised. Then r²SCAN relaxed it for up to about eight steps at one k-point, with the channel's inner planes held, and lined up the two sides by the potentials at their atoms. The insulator's edges are medians over 6 cells of the glass alone, which PET-MAD quenched and r²SCAN relaxed. They are from PBE0 with 1/ε∞ of exact exchange, in one snapshot of PET-MAD's zero-point and 300 K vibrations. The channel's edges are HSE06's at r²SCAN's lattice, with the valence edge raised as spin–orbit coupling raises r²SCAN's. The code is our DFT code, but for the channel's lattice and spin–orbit shift and the glass's ε∞, which are VASP's.", "check_against_measurements": {"summary": "This method failed its check, against internal photoemission from one group on 12 channels and photoemission from seven groups on silicon. Between channels, a change in the insulator's conduction edge over the channel's valence edge was 0.68 eV off (root mean square), where 0.5 was allowed and predicting no change gives 0.70. A change of insulator was 0.69 eV off for electrons, against 0.64, and 0.87 for holes, against 0.92. Without silica, both were about twice as far off as predicting no change. Against internal photoemission, the conduction edges of insulators other than silica lay 0.5 eV too low on silicon, on average, and 0.5 eV too high on germanium. Barriers for holes were 0.7 eV too high on average, and Al₂O₃'s and HfO₂'s on silicon 0.9 to 2.3 eV too high. Nine of the alloy channels weren't compared, SiGe among them. The channel's gap, which the barrier for electrons subtracts, is unchecked, as are the density, the permittivity and the bonds.", "properties": {}}, "caveats": ["The potential feels no long-range field, and it sets where the ions near the interface end up, and so the interface's dipole. Melting eight pairs again in r²SCAN moved their mean barriers by up to 0.7 eV, and the standard errors leave that out.", "A stack has a gap if r²SCAN gives it over 0.3 eV at its one k-point. The others are averaged in, and the mean is unsound if they are the majority.", "By our own rule, a cell is partly crystallised if its cations' strongest Bragg peak is over half a perfect crystal's. Glassy ones have 0.15 to 0.4 of it, and some lie between.", "The hybrid's gaps of these glasses can miss those of real films by about 2 eV either way. Silica's is 9.9 eV against a measured 8.9 (Afanas'ev and Stesmans, 2000)."], "this_stack": {"electron_barrier_ev": 0.566, "hole_barrier_ev": 2.548, "r2scan_gap_at_one_k_point_ev": 1.494}, "mean_of_all_stacks": {"electron_barrier_ev": 0.278, "hole_barrier_ev": 2.839, "percent_with_a_gap": 100.0}, "partly_crystallised": false, "strongest_bragg_peak_of_the_cations": 0.301, "mean_atom_of_the_channel_faces": {"bonds_to_insulator_anions": 1.938, "bonds_to_insulator_cations": 0.312, "bonds_along_the_face": 0.0, "share_with_under_four_bonds": 0.062}, "largest_force_left_ev_angstrom": 0.328, "quench_ps": 14.7, "structure_from_learned_potential": {"lattice_angstrom": [[11.336, 0.0, 0.0], [0.0, 11.336, 0.0], [0.0, 0.0, 33.376]], "sites_fractional": [["Ga", 0.0202, 0.0207, 0.4212], ["Ga", 0.2452, 0.2119, 0.4245], ["Ga", 0.0012, 0.5113, 0.4222], ["Ga", 0.2126, 0.7571, 0.4231], ["Ga", 0.4953, 0.9788, 0.4231], ["Ga", 0.7596, 0.3327, 0.433], ["Ga", 0.4868, 0.5482, 0.4132], ["Ga", 0.8097, 0.7788, 0.4236], ["As", 0.1308, 0.3697, 0.3863], ["As", 0.3843, 0.1167, 0.3803], ["As", 0.1247, 0.8913, 0.3752], ["As", 0.3442, 0.6449, 0.3759], ["As", 0.6154, 0.3963, 0.3842], ["As", 0.8655, 0.1478, 0.3902], ["As", 0.6428, 0.8728, 0.3854], ["As", 0.8837, 0.6313, 0.3766], ["Ga", 0.9994, 0.2531, 0.3425], ["Ga", 0.258, 0.0047, 0.3366], ["Ga", 0.0047, 0.7568, 0.3367], ["Ga", 0.2422, 0.4918, 0.3387], ["Ga", 0.5007, 0.2524, 0.3402], ["Ga", 0.7568, 0.0092, 0.3425], ["Ga", 0.5054, 0.7559, 0.34], ["Ga", 0.7518, 0.5071, 0.3387], ["As", 0.125, 0.125, 0.2972], ["As", 0.375, 0.375, 0.2972], ["As", 0.125, 0.625, 0.2972], ["As", 0.375, 0.875, 0.2972], ["As", 0.625, 0.125, 0.2972], ["As", 0.875, 0.375, 0.2972], ["As", 0.625, 0.625, 0.2972], ["As", 0.875, 0.875, 0.2972], ["Ga", 0.0, 0.0, 0.2547], ["Ga", 0.25, 0.25, 0.2547], ["Ga", 0.0, 0.5, 0.2547], ["Ga", 0.25, 0.75, 0.2547], ["Ga", 0.5, 0.0, 0.2547], ["Ga", 0.75, 0.25, 0.2547], ["Ga", 0.5, 0.5, 0.2547], ["Ga", 0.75, 0.75, 0.2547], ["As", 0.125, 0.375, 0.2123], ["As", 0.375, 0.125, 0.2123], ["As", 0.125, 0.875, 0.2123], ["As", 0.375, 0.625, 0.2123], ["As", 0.625, 0.375, 0.2123], ["As", 0.875, 0.125, 0.2123], ["As", 0.625, 0.875, 0.2123], ["As", 0.875, 0.625, 0.2123], ["Ga", 0.0, 0.25, 0.1698], ["Ga", 0.25, 0.0, 0.1698], ["Ga", 0.0, 0.75, 0.1698], ["Ga", 0.25, 0.5, 0.1698], ["Ga", 0.5, 0.25, 0.1698], ["Ga", 0.75, 0.0, 0.1698], ["Ga", 0.5, 0.75, 0.1698], ["Ga", 0.75, 0.5, 0.1698], ["As", 0.125, 0.125, 0.1274], ["As", 0.375, 0.375, 0.1274], ["As", 0.125, 0.625, 0.1274], ["As", 0.375, 0.875, 0.1274], ["As", 0.625, 0.125, 0.1274], ["As", 0.875, 0.375, 0.1274], ["As", 0.625, 0.625, 0.1274], ["As", 0.875, 0.875, 0.1274], ["Ga", 0.9966, 0.0032, 0.0848], ["Ga", 0.2576, 0.2451, 0.0843], ["Ga", 0.0022, 0.4987, 0.0844], ["Ga", 0.255, 0.7475, 0.0844], ["Ga", 0.5065, 0.9972, 0.0821], ["Ga", 0.7542, 0.2487, 0.0821], ["Ga", 0.5014, 0.5003, 0.0837], ["Ga", 0.7495, 0.7513, 0.084], ["As", 0.1276, 0.3665, 0.0425], ["As", 0.3903, 0.1318, 0.0388], ["As", 0.1363, 0.8879, 0.0457], ["As", 0.3735, 0.619, 0.0403], ["As", 0.6362, 0.384, 0.0392], ["As", 0.8695, 0.1143, 0.0369], ["As", 0.6262, 0.8668, 0.0388], ["As", 0.8856, 0.6314, 0.0422], ["Ga", 0.0297, 0.216, 0.0021], ["Ga", 0.247, 0.0198, 0.0001], ["Ga", 0.9955, 0.7864, 0.0054], ["Ga", 0.2692, 0.4631, 0.9989], ["Ga", 0.5006, 0.277, 0.9949], ["Ga", 0.768, 0.9579, 0.9909], ["Ga", 0.5138, 0.719, 0.9942], ["Ga", 0.7433, 0.5351, 0.998], ["N", 0.4041, 0.9529, 0.8901], ["O", 0.8417, 0.5022, 0.6177], ["Ga", 0.5238, 0.212, 0.5813], ["Si", 0.3724, 0.2856, 0.5079], ["Ga", 0.4621, 0.9882, 0.6373], ["Ga", 0.7213, 0.1076, 0.4818], ["N", 0.2126, 0.7377, 0.5685], ["N", 0.7342, 0.2697, 0.4867], ["O", 0.0552, 0.727, 0.9523], ["Ga", 0.8444, 0.6184, 0.6582], ["Si", 0.0769, 0.0001, 0.7694], ["O", 0.4949, 0.7641, 0.6953], ["O", 0.4541, 0.1505, 0.6264], ["O", 0.6284, 0.4358, 0.7462], ["O", 0.2931, 0.916, 0.9631], ["Ga", 0.4307, 0.2841, 0.9083], ["O", 0.4409, 0.1798, 0.5323], ["N", 0.4108, 0.2065, 0.8509], ["O", 0.5662, 0.067, 0.4667], ["Ga", 0.697, 0.5772, 0.7449], ["Si", 0.5955, 0.041, 0.712], ["Si", 0.5564, 0.4818, 0.8641], ["O", 0.9587, 0.1828, 0.5226], ["Si", 0.9386, 0.7895, 0.9306], ["O", 0.7542, 0.9197, 0.8064], ["O", 0.2918, 0.7553, 0.907], ["Ga", 0.0042, 0.7676, 0.4756], ["N", 0.9752, 0.8445, 0.8829], ["N", 0.6536, 0.8065, 0.8736], ["Ga", 0.6095, 0.7035, 0.921], ["O", 0.354, 0.2695, 0.4606], ["O", 0.7787, 0.2075, 0.9164], ["Ga", 0.2839, 0.3013, 0.8334], ["O", 0.5545, 0.2163, 0.9401], ["Ga", 0.9689, 0.0081, 0.5371], ["O", 0.3603, 0.5413, 0.5969], ["Ga", 0.9166, 0.1245, 0.6295], ["O", 0.6567, 0.5555, 0.8922], ["Ga", 0.8434, 0.8343, 0.603], ["Ga", 0.6762, 0.384, 0.5311], ["O", 0.4654, 0.6297, 0.4594], ["O", 0.7175, 0.793, 0.5661], ["O", 0.3912, 0.8618, 0.44], ["O", 0.1304, 0.0388, 0.5318], ["O", 0.1319, 0.5961, 0.7339], ["O", 0.1859, 0.0911, 0.7513], ["Ga", 0.8121, 0.5376, 0.9062], ["N", 0.4499, 0.8672, 0.6006], ["Ga", 0.1142, 0.1939, 0.5049], ["O", 0.0976, 0.6015, 0.8788], ["Ga", 0.3195, 0.0542, 0.7187], ["O", 0.0058, 0.2663, 0.6399], ["O", 0.7713, 0.7678, 0.6467], ["O", 0.6195, 0.0887, 0.8755], ["O", 0.1481, 0.0839, 0.8854], ["O", 0.0185, 0.2802, 0.9481], ["O", 0.0503, 0.7194, 0.7944], ["O", 0.2095, 0.714, 0.6722], ["Ga", 0.1326, 0.364, 0.6277], ["O", 0.5825, 0.8633, 0.5034], ["O", 0.577, 0.6328, 0.6179], ["Ga", 0.5925, 0.7248, 0.8249], ["O", 0.4965, 0.8601, 0.8128], ["O", 0.7708, 0.3402, 0.6747], ["O", 0.1671, 0.8271, 0.4713], ["Si", 0.7366, 0.8539, 0.7634], ["Ga", 0.2183, 0.9737, 0.4887], ["Si", 0.0624, 0.7318, 0.5598], ["O", 0.1651, 0.3259, 0.872], ["N", 0.6396, 0.7326, 0.7672], ["O", 0.8004, 0.2097, 0.5968], ["O", 0.5015, 0.3834, 0.6625], ["Ga", 0.7539, 0.3548, 0.6194], ["Ga", 0.5434, 0.9349, 0.8641], ["N", 0.8951, 0.8727, 0.9696], ["O", 0.8861, 0.1143, 0.682], ["O", 0.9349, 0.8867, 0.4407], ["Ga", 0.8044, 0.5576, 0.4899], ["O", 0.6953, 0.9593, 0.7344], ["O", 0.1569, 0.4852, 0.662], ["N", 0.0357, 0.3337, 0.7281], ["O", 0.4702, 0.9957, 0.7372], ["Ga", 0.0259, 0.469, 0.7587], ["Ga", 0.5851, 0.212, 0.8348], ["O", 0.7091, 0.5987, 0.6897], ["N", 0.8711, 0.4457, 0.4508], ["O", 0.3213, 0.7904, 0.7449], ["N", 0.8029, 0.9979, 0.5135], ["Ga", 0.5017, 0.482, 0.6155], ["O", 0.5923, 0.1815, 0.7121], ["Ga", 0.8764, 0.3221, 0.9283], ["Ga", 0.3775, 0.2708, 0.6577], ["Ga", 0.0613, 0.4454, 0.8612], ["Si", 0.122, 0.6049, 0.6831], ["Si", 0.3133, 0.6224, 0.5605], ["O", 0.6202, 0.3638, 0.8488], ["N", 0.4018, 0.3854, 0.9718], ["Si", 0.3924, 0.4987, 0.9368], ["N", 0.8953, 0.9932, 0.5919], ["O", 0.9119, 0.4245, 0.8854], ["O", 0.1128, 0.9589, 0.8144], ["Ga", 0.182, 0.6548, 0.9255], ["O", 0.4994, 0.82, 0.9473], ["O", 0.5946, 0.986, 0.6673], ["O", 0.0682, 0.3593, 0.4897], ["Ga", 0.9283, 0.2661, 0.6928], ["O", 0.0076, 0.8351, 0.5291], ["Ga", 0.503, 0.02, 0.5183], ["Si", 0.9102, 0.692, 0.7815], ["O", 0.8475, 0.6881, 0.9154], ["O", 0.6823, 0.0177, 0.9492], ["Ga", 0.8105, 0.8658, 0.8581], ["Ga", 0.905, 0.3302, 0.5006], ["N", 0.358, 0.9337, 0.5171], ["O", 0.2749, 0.3019, 0.619], ["O", 0.4601, 0.3948, 0.5167], ["O", 0.873, 0.5711, 0.7581], ["Ga", 0.162, 0.7523, 0.7532], ["O", 0.9859, 0.6406, 0.6781], ["Ga", 0.7422, 0.8366, 0.5121], ["Ga", 0.179, 0.2606, 0.7417], ["N", 0.6064, 0.3635, 0.5854], ["Ga", 0.7628, 0.0722, 0.5672], ["O", 0.8639, 0.7971, 0.7522], ["Ga", 0.0182, 0.711, 0.8506], ["Ga", 0.9378, 0.5128, 0.5725], ["Ga", 0.6271, 0.3382, 0.7039], ["O", 0.8078, 0.4521, 0.9544], ["Si", 0.6621, 0.1303, 0.9218], ["O", 0.4784, 0.6101, 0.9444], ["O", 0.0269, 0.4879, 0.8113], ["O", 0.3092, 0.1888, 0.925], ["O", 0.8791, 0.0337, 0.8548], ["Ga", 0.4382, 0.7926, 0.4889], ["O", 0.2414, 0.2873, 0.5289], ["O", 0.9706, 0.7312, 0.5975], ["O", 0.9527, 0.071, 0.7709], ["Ga", 0.5548, 0.7538, 0.5782], ["N", 0.8367, 0.4478, 0.5345], ["O", 0.5262, 0.5811, 0.8306], ["O", 0.603, 0.0735, 0.5623], ["Ga", 0.0368, 0.9915, 0.8615], ["O", 0.8591, 0.7021, 0.8276], ["O", 0.6441, 0.5196, 0.5003], ["N", 0.8241, 0.7216, 0.4788], ["O", 0.0765, 0.4262, 0.579], ["N", 0.1474, 0.1007, 0.4542], ["Ga", 0.1481, 0.2048, 0.9244], ["O", 0.669, 0.6674, 0.9743], ["O", 0.2431, 0.3375, 0.784], ["O", 0.3271, 0.9583, 0.673], ["Ga", 0.336, 0.7961, 0.6869], ["Ga", 0.6195, 0.7157, 0.6648], ["O", 0.0284, 0.6094, 0.5359], ["O", 0.6933, 0.1683, 0.7978], ["Ga", 0.32, 0.0831, 0.8801], ["Si", 0.3685, 0.8593, 0.9276], ["N", 0.2458, 0.524, 0.947], ["O", 0.0948, 0.8909, 0.7385], ["N", 0.4332, 0.4421, 0.891], ["Ga", 0.3203, 0.8639, 0.5669], ["N", 0.4435, 0.6849, 0.5385], ["Ga", 0.1518, 0.435, 0.5299], ["O", 0.0783, 0.6476, 0.4423], ["O", 0.1376, 0.1189, 0.9762], ["Ga", 0.8228, 0.0803, 0.8045], ["Ga", 0.4802, 0.829, 0.7574], ["O", 0.3103, 0.2137, 0.7048], ["Ga", 0.4855, 0.5498, 0.5067], ["O", 0.2671, 0.5428, 0.5229]]}, "structure_after_r2scan": {"lattice_angstrom": [[11.336, 0.0, 0.0], [0.0, 11.336, 0.0], [0.0, 0.0, 33.376]], "sites_fractional": [["Ga", 0.015, 0.0146, 0.424], ["Ga", 0.2402, 0.2042, 0.4285], ["Ga", 0.9919, 0.5022, 0.4239], ["Ga", 0.2001, 0.7454, 0.4245], ["Ga", 0.4926, 0.9742, 0.4266], ["Ga", 0.7559, 0.3209, 0.4358], ["Ga", 0.4824, 0.5432, 0.4156], ["Ga", 0.8035, 0.7739, 0.4257], ["As", 0.129, 0.3656, 0.3889], ["As", 0.381, 0.1129, 0.3831], ["As", 0.1202, 0.8872, 0.3771], ["As", 0.3424, 0.6424, 0.3777], ["As", 0.6126, 0.3917, 0.3866], ["As", 0.8651, 0.1456, 0.3914], ["As", 0.6409, 0.872, 0.3869], ["As", 0.879, 0.6276, 0.378], ["Ga", 0.9993, 0.2516, 0.343], ["Ga", 0.2551, 0.0015, 0.3379], ["Ga", 0.001, 0.7532, 0.3373], ["Ga", 0.2402, 0.489, 0.3398], ["Ga", 0.4976, 0.2493, 0.3414], ["Ga", 0.7556, 0.0077, 0.343], ["Ga", 0.5036, 0.7552, 0.3408], ["Ga", 0.7477, 0.5035, 0.3396], ["As", 0.125, 0.125, 0.2972], ["As", 0.375, 0.375, 0.2972], ["As", 0.125, 0.625, 0.2972], ["As", 0.375, 0.875, 0.2972], ["As", 0.625, 0.125, 0.2972], ["As", 0.875, 0.375, 0.2972], ["As", 0.625, 0.625, 0.2972], ["As", 0.875, 0.875, 0.2972], ["Ga", 0.0, 0.0, 0.2547], ["Ga", 0.25, 0.25, 0.2547], ["Ga", 0.0, 0.5, 0.2547], ["Ga", 0.25, 0.75, 0.2547], ["Ga", 0.5, 0.0, 0.2547], ["Ga", 0.75, 0.25, 0.2547], ["Ga", 0.5, 0.5, 0.2547], ["Ga", 0.75, 0.75, 0.2547], ["As", 0.125, 0.375, 0.2123], ["As", 0.375, 0.125, 0.2123], ["As", 0.125, 0.875, 0.2123], ["As", 0.375, 0.625, 0.2123], ["As", 0.625, 0.375, 0.2123], ["As", 0.875, 0.125, 0.2123], ["As", 0.625, 0.875, 0.2123], ["As", 0.875, 0.625, 0.2123], ["Ga", 0.0, 0.25, 0.1698], ["Ga", 0.25, 0.0, 0.1698], ["Ga", 0.0, 0.75, 0.1698], ["Ga", 0.25, 0.5, 0.1698], ["Ga", 0.5, 0.25, 0.1698], ["Ga", 0.75, 0.0, 0.1698], ["Ga", 0.5, 0.75, 0.1698], ["Ga", 0.75, 0.5, 0.1698], ["As", 0.125, 0.125, 0.1274], ["As", 0.375, 0.375, 0.1274], ["As", 0.125, 0.625, 0.1274], ["As", 0.375, 0.875, 0.1274], ["As", 0.625, 0.125, 0.1274], ["As", 0.875, 0.375, 0.1274], ["As", 0.625, 0.625, 0.1274], ["As", 0.875, 0.875, 0.1274], ["Ga", 0.9966, 0.0015, 0.0853], ["Ga", 0.2573, 0.2454, 0.0847], ["Ga", 0.0031, 0.4964, 0.0845], ["Ga", 0.2552, 0.7449, 0.0845], ["Ga", 0.5038, 0.9988, 0.0834], ["Ga", 0.754, 0.2461, 0.083], ["Ga", 0.4999, 0.4989, 0.0838], ["Ga", 0.7524, 0.7461, 0.0853], ["As", 0.1294, 0.3661, 0.0423], ["As", 0.3889, 0.1309, 0.0395], ["As", 0.1319, 0.8816, 0.0467], ["As", 0.3711, 0.6149, 0.0393], ["As", 0.6309, 0.3747, 0.0407], ["As", 0.8679, 0.1119, 0.0375], ["As", 0.6305, 0.8692, 0.0421], ["As", 0.8782, 0.6214, 0.0424], ["Ga", 0.0279, 0.2144, 0.0036], ["Ga", 0.2428, 0.0172, 0.0031], ["Ga", 0.9914, 0.7744, 0.0082], ["Ga", 0.2747, 0.4527, 0.9974], ["Ga", 0.5003, 0.2701, 0.994], ["Ga", 0.7701, 0.9526, 0.9928], ["Ga", 0.5184, 0.7292, 0.002], ["Ga", 0.7338, 0.5195, 0.999], ["N", 0.3927, 0.9292, 0.8942], ["O", 0.8311, 0.4763, 0.6235], ["Ga", 0.5151, 0.194, 0.5858], ["Si", 0.362, 0.2728, 0.5138], ["Ga", 0.4507, 0.9694, 0.6411], ["Ga", 0.7135, 0.0978, 0.4882], ["N", 0.2039, 0.7166, 0.5723], ["N", 0.7307, 0.2597, 0.4909], ["O", 0.0375, 0.6983, 0.9568], ["Ga", 0.8333, 0.5935, 0.6629], ["Si", 0.0696, 0.9789, 0.7745], ["O", 0.4857, 0.7421, 0.6994], ["O", 0.4468, 0.1324, 0.6316], ["O", 0.6212, 0.4085, 0.7504], ["O", 0.2986, 0.9067, 0.9708], ["Ga", 0.4298, 0.2465, 0.9079], ["O", 0.4276, 0.1639, 0.5381], ["N", 0.403, 0.1717, 0.8528], ["O", 0.5603, 0.0576, 0.4721], ["Ga", 0.6846, 0.5518, 0.7489], ["Si", 0.5847, 0.0158, 0.7162], ["Si", 0.5456, 0.4495, 0.863], ["O", 0.9518, 0.1704, 0.5282], ["Si", 0.9237, 0.7645, 0.9344], ["O", 0.7433, 0.8912, 0.8097], ["O", 0.2559, 0.7537, 0.9145], ["Ga", 0.9963, 0.7579, 0.4771], ["N", 0.9601, 0.818, 0.8867], ["N", 0.6384, 0.7767, 0.8764], ["Ga", 0.5844, 0.6734, 0.9219], ["O", 0.3467, 0.2559, 0.4663], ["O", 0.7777, 0.1806, 0.9182], ["Ga", 0.2974, 0.3046, 0.8426], ["O", 0.5544, 0.197, 0.9408], ["Ga", 0.961, 0.9946, 0.5409], ["O", 0.3538, 0.5231, 0.6018], ["Ga", 0.9109, 0.0979, 0.6343], ["O", 0.6421, 0.5191, 0.8935], ["Ga", 0.8366, 0.8052, 0.6049], ["Ga", 0.6689, 0.3737, 0.5355], ["O", 0.4556, 0.618, 0.4633], ["O", 0.7081, 0.7753, 0.5693], ["O", 0.3921, 0.8558, 0.4432], ["O", 0.1215, 0.0224, 0.535], ["O", 0.1164, 0.5775, 0.7365], ["O", 0.1809, 0.0703, 0.7586], ["Ga", 0.7983, 0.5158, 0.9068], ["N", 0.4372, 0.8462, 0.6056], ["Ga", 0.1066, 0.1826, 0.5092], ["O", 0.0838, 0.58, 0.8819], ["Ga", 0.31, 0.0331, 0.724], ["O", 0.0014, 0.2418, 0.6436], ["O", 0.7645, 0.7437, 0.6495], ["O", 0.6127, 0.0589, 0.878], ["O", 0.134, 0.0612, 0.8894], ["O", 0.0109, 0.2691, 0.9494], ["O", 0.0394, 0.6977, 0.7975], ["O", 0.2031, 0.6897, 0.6749], ["Ga", 0.123, 0.3458, 0.6297], ["O", 0.574, 0.8501, 0.5079], ["O", 0.5683, 0.614, 0.6218], ["Ga", 0.5796, 0.6977, 0.8274], ["O", 0.4821, 0.8314, 0.816], ["O", 0.7654, 0.3123, 0.6799], ["O", 0.1597, 0.8174, 0.4731], ["Si", 0.7261, 0.8268, 0.7665], ["Ga", 0.2116, 0.9621, 0.4913], ["Si", 0.0585, 0.7053, 0.5584], ["O", 0.157, 0.3063, 0.8768], ["N", 0.6292, 0.7068, 0.7706], ["O", 0.791, 0.1813, 0.6036], ["O", 0.4944, 0.3634, 0.6674], ["Ga", 0.7472, 0.3291, 0.6245], ["Ga", 0.5295, 0.9067, 0.8674], ["N", 0.8875, 0.8555, 0.9725], ["O", 0.889, 0.0879, 0.6874], ["O", 0.9278, 0.8814, 0.444], ["Ga", 0.7952, 0.5467, 0.4923], ["O", 0.685, 0.9328, 0.7378], ["O", 0.1388, 0.4596, 0.6677], ["N", 0.0324, 0.3052, 0.7355], ["O", 0.4608, 0.9716, 0.7419], ["Ga", 0.0173, 0.4464, 0.762], ["Ga", 0.5704, 0.1776, 0.8357], ["O", 0.6986, 0.5788, 0.6943], ["N", 0.8644, 0.4365, 0.454], ["O", 0.3101, 0.7665, 0.7479], ["N", 0.7953, 0.9838, 0.5186], ["Ga", 0.4952, 0.4612, 0.6195], ["O", 0.5824, 0.1563, 0.7164], ["Ga", 0.8659, 0.3034, 0.9302], ["Ga", 0.3686, 0.2512, 0.6632], ["Ga", 0.0516, 0.4233, 0.8642], ["Si", 0.1106, 0.585, 0.6858], ["Si", 0.3087, 0.6036, 0.5648], ["O", 0.6094, 0.3286, 0.8508], ["N", 0.4061, 0.3783, 0.9685], ["Si", 0.3721, 0.4736, 0.9291], ["N", 0.8892, 0.9663, 0.5964], ["O", 0.8997, 0.4032, 0.8865], ["O", 0.1016, 0.9323, 0.8194], ["Ga", 0.1652, 0.6327, 0.9288], ["O", 0.4834, 0.7919, 0.9511], ["O", 0.583, 0.9612, 0.6715], ["O", 0.0588, 0.3451, 0.4932], ["Ga", 0.9316, 0.24, 0.6973], ["O", 0.0014, 0.8155, 0.5322], ["Ga", 0.4929, 0.0057, 0.5222], ["Si", 0.9002, 0.6658, 0.7848], ["O", 0.8274, 0.6648, 0.9214], ["O", 0.6732, 0.9962, 0.9519], ["Ga", 0.7961, 0.8378, 0.8616], ["Ga", 0.8972, 0.3194, 0.505], ["N", 0.3491, 0.9177, 0.5206], ["O", 0.2671, 0.2838, 0.6243], ["O", 0.4556, 0.3784, 0.5223], ["O", 0.8631, 0.5448, 0.7616], ["Ga", 0.1504, 0.7317, 0.7561], ["O", 0.9777, 0.6292, 0.6783], ["Ga", 0.7334, 0.8228, 0.515], ["Ga", 0.1804, 0.2424, 0.7507], ["N", 0.6013, 0.3435, 0.5903], ["Ga", 0.7531, 0.0463, 0.5729], ["O", 0.8535, 0.7706, 0.7555], ["Ga", 0.0087, 0.6904, 0.8533], ["Ga", 0.9257, 0.507, 0.578], ["Ga", 0.6204, 0.3119, 0.7077], ["O", 0.7947, 0.4319, 0.9559], ["Si", 0.6589, 0.1061, 0.9228], ["O", 0.4454, 0.5918, 0.9237], ["O", 0.024, 0.4682, 0.8143], ["O", 0.302, 0.1647, 0.9265], ["O", 0.8649, 0.0065, 0.8585], ["Ga", 0.432, 0.7796, 0.4914], ["O", 0.2303, 0.2776, 0.534], ["O", 0.9523, 0.6843, 0.5932], ["O", 0.9448, 0.0485, 0.7761], ["Ga", 0.5453, 0.736, 0.5819], ["N", 0.8296, 0.4405, 0.5386], ["O", 0.521, 0.5492, 0.8295], ["O", 0.5935, 0.0556, 0.5668], ["Ga", 0.0228, 0.9667, 0.8661], ["O", 0.8486, 0.675, 0.831], ["O", 0.6352, 0.5093, 0.5049], ["N", 0.8165, 0.7115, 0.4812], ["O", 0.0668, 0.4207, 0.5835], ["N", 0.1413, 0.0921, 0.4581], ["Ga", 0.1414, 0.1936, 0.9247], ["O", 0.6356, 0.6343, 0.9757], ["O", 0.2473, 0.3222, 0.7918], ["O", 0.3171, 0.9385, 0.678], ["Ga", 0.3271, 0.7753, 0.6897], ["Ga", 0.6109, 0.696, 0.6683], ["O", 0.034, 0.5858, 0.5321], ["O", 0.68, 0.1348, 0.7994], ["Ga", 0.304, 0.0557, 0.8811], ["Si", 0.3537, 0.8419, 0.9329], ["N", 0.2301, 0.4957, 0.945], ["O", 0.0875, 0.8726, 0.7424], ["N", 0.4061, 0.4002, 0.8832], ["Ga", 0.311, 0.845, 0.5696], ["N", 0.4361, 0.6689, 0.5428], ["Ga", 0.1355, 0.4326, 0.5321], ["O", 0.0705, 0.6391, 0.4438], ["O", 0.1345, 0.115, 0.9792], ["Ga", 0.8116, 0.052, 0.8079], ["Ga", 0.4689, 0.8036, 0.7601], ["O", 0.3054, 0.1932, 0.7111], ["Ga", 0.4745, 0.5339, 0.51], ["O", 0.2668, 0.5238, 0.5268]]}, "definitions": "The barrier for holes is the channel's valence edge less the insulator's, and that for electrons is the insulator's conduction edge less the channel's. By our own rule, the glass's valence edge passes over one filled level for every 20 anions, which in oxides usually puts it 0.2 to 0.7 eV under the highest, and with nitrogen can put it further. Its conduction edge passes over up to as many empty levels that are spread over fewer than ten atoms.", "run_times": ["r²SCAN and HSE06 on the channel's crystal in our DFT code (8 atoms): 46 s on 16 vCPUs (Intel Xeon).", "melt, quench and vibrations of the glass with PET-MAD, 6 runs (125 atoms): 1,916 to 2,799 s each on 4 vCPUs (AMD EPYC).", "r²SCAN relaxation of the glass in our DFT code, 6 runs (125 atoms): 270 to 774 s each on 16 vCPUs (AMD EPYC, Intel Xeon).", "levels of the glass in our DFT code, once with HSE06 and twice with dielectric-dependent PBE0, 6 runs (125 atoms): 382 to 780 s each on 16 vCPUs (AMD EPYC).", "melt and quench of the insulator on the channel with PET-MAD, 10 runs (258 atoms): 721 to 1,705 s each on 16 vCPUs (AMD EPYC, Intel Xeon).", "r²SCAN relaxation of the stack in our DFT code, 10 runs (258 atoms): 354 to 701 s each on 16 vCPUs (AMD EPYC, Intel Xeon)."]}